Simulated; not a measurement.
{"formula": "Nb3CS3", "space_group": "P2_1/m", "property": "orbital make-up of the electronic states", "method": {"name": "r²SCAN, with Löwdin's projections of the states", "program": "our DFT code", "known_error": "In our tests on 61 crystals, our DFT code and VASP agreed within 0.05 eV on a centre and 1 point on a share nine times in ten, but another choice of orbitals often changes a share by 10 to 60% of itself, and typically moves a centre by 0.1 eV, or by 0.3 for an early metal's d and 0.7 for a metal's p."}, "notes": ["Our DFT code projects the states on free atoms' orbitals, made orthogonal by Löwdin's method, and our own script averages over energy, so counts and shares are approximate.", "A shell's centre is the mean energy of the middle 80% of its filled states, over all its element's atoms, and its marks are the means around their 10% and 90% points. Its count includes its share of the bonds, so a formally empty shell has one too.", "Energies are from the Fermi level, and states are counted down to −17 eV. A shell may have gaps between its marks, so its centre is a mean and needn't be a level. Weight in a distant band can pull a mark far out, and the centre too.", "Densities of states are of both spins, and are converged to about 5%, except beside narrow peaks and in dips. Those at the Fermi level are averaged over about 0.1 eV, so beside a steep edge they take in its tail.", "The rest of the states lies in shells that aren't named, such as most elements' outer s, or in no orbital, as between the atoms. Most metals' empty p shells aren't projected on, so their neighbours' counts and shares take in part of that weight."], "values": {"filled_shells": {"Nb 4d": {"electrons_per_atom": 4.0, "centre_eV": null, "lower_mark_eV": null, "upper_mark_eV": -0.6}, "C 2p": {"electrons_per_atom": 3.2, "centre_eV": -4.79, "lower_mark_eV": -6.4, "upper_mark_eV": -3.2}, "S 3p": {"electrons_per_atom": 4.5, "centre_eV": -4.04, "lower_mark_eV": -6.1, "upper_mark_eV": -1.9}}, "states_at_the_fermi_level_per_eV_per_atom": 0.3, "mean_states_per_eV_per_atom_in_ranges_from_the_fermi_level": {"−1.5 to 0 eV": 0.31, "−0.3 to 0 eV": 0.36, "0 to 0.3 eV": 0.27, "0 to 1.5 eV": 0.53}, "shares_at_the_fermi_level_percent": {"Nb 4d": 77, "S 3p": 17, "C 2p": 3, "the rest": 4}, "states_at_the_fermi_level_per_eV_per_atom_of_its_element": {"Nb 4d": 0.55, "C 2p": 0.055, "S 3p": 0.12}}, "structure": {"cell": {"a": 7.027, "b": 3.348, "c": 9.741, "beta": 90.43}, "sites": [["Nb", "2e", 0.0882, 0.25, 0.3863], ["Nb", "2e", 0.1338, 0.25, 0.8392], ["Nb", "2e", 0.6807, 0.25, 0.3674], ["C", "2e", 0.1161, 0.25, 0.6114], ["S", "2e", 0.1237, 0.25, 0.1242], ["S", "2e", 0.6177, 0.25, 0.1216], ["S", "2e", 0.6187, 0.25, 0.6238]], "relaxed_in": "r²SCAN", "starting_structure": "a calculated one from the Alexandria database"}, "ground_state": {"method": "r²SCAN", "program": "our DFT code", "energy_above_hull_meV_per_atom": 49, "magnetic_order": "none"}, "notes_on_the_results": {"notes": ["Part of Nb 4d lies far down, among the s bands, which pull its lower mark down to −9.4 eV, and can pull its centre too, which comes out at −3.80 eV, so neither is given as a value.", "Within 1.5 eV of the Fermi level the density of states, per eV and atom and averaged over about 0.1 eV, is highest (1.09) at +1.40 eV. Within 1.5 eV of the Fermi level it is lowest (0.17) at −1.05 eV."]}, "run_times": {"this_property": ["Our DFT code, r²SCAN single point with density of states (14 atoms, 220 k-points, 1,400-point k-mesh for the density of states): 36 s on 16 vCPUs (AMD EPYC)."]}}